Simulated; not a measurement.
{"material": "amorphous La₀.₈Si₀.₂O₁.₆ on 4H-SiC", "family": "amorphous insulators on GaN and silicon carbide", "design": {"channel": "4H-SiC", "host": "La", "guest": "Si", "share": 0.2, "nitrogen": 0}, "what": "one periodic stack of amorphous La₀.₈Si₀.₂O₁.₆ and 4H-SiC(0001), with two interfaces", "formula": "La28C120H24O68Si127", "method": "Quenched from the melt with the learned potential PET-MAD, and partly relaxed in r²SCAN with the channel's inner planes held. The barriers use this stack's line-up, HSE06 edges for the channel, and dielectric-dependent PBE0 edges for the vibrating glass. The channel is two mirrored halves, whose backs are capped with hydrogen and face each other across a gap.", "check_against_measurements": {"summary": "Barriers for holes were compared with 18 photoemission values from three groups, mostly of simple oxides on GaN. A change of insulator within one group's values was 0.63 eV off, against 1.03 eV for predicting no change, but among the metal oxides alone it was hardly better than predicting no change. Barriers for electrons failed the same check (1.6 eV off, no better than no change), and oxynitrides, the interface's own dipole and the other properties are unchecked.", "properties": {"barrier for holes": {"bar": "missed, with an error in a change of 0.63 eV, where 0.5 was allowed and predicting no change gives 1.03", "least_change_taken_as_resolved": "0.65 eV"}}, "failed": {"barrier for electrons": "an error in a change of 1.63 eV, against a bar of 0.50 and 1.60 for predicting no change"}}, "known_limit": "Against 12 measured cases on GaN and SiC, ten of this method's conduction edges were within about 0.8 eV, as often high as low. MgO's was about 3 eV too low, and that of an oxide of Al and Ti 1.5 eV too high. So a change in the barrier for electrons between insulators was no better than predicting none.", "caveats": ["By our own rule, a cell is partly crystallised if its cations' strongest Bragg peak is over half a perfect crystal's. Glassy ones have 0.15 to 0.4 of it, and some lie between.", "The hybrid's gaps of these glasses can miss those of real films by about 2 eV either way. Silica's is 9.9 eV against a measured 8.9 (Afanas'ev and Stesmans, 2000), and MgO's barriers on GaN are 2.3 eV for holes and 0.1 for electrons, against a measured 1.2 and 2.8 (Supardan and colleagues, 2019)."], "quench_ps": 13.8, "partly_crystallised": false, "strongest_bragg_peak_of_the_cations": 0.364, "barriers_ev": {"electrons": 0.95, "holes": 1.746}, "r2scan_gap_at_one_k_point_ev": 1.828, "largest_force_left_ev_angstrom": 0.066, "structure_from_learned_potential": {"lattice_angstrom": [[9.228, 5.328, 0.0], [-9.228, 5.328, 0.0], [0.0, 0.0, 46.447]], "sites_fractional": [["Si", 0.9979, 0.4982, 0.5914], ["Si", 0.1613, 0.8322, 0.5911], ["Si", 0.0006, 0.0076, 0.5913], ["Si", 0.1665, 0.3335, 0.5894], ["Si", 0.3366, 0.6702, 0.591], ["Si", 0.3359, 0.168, 0.5892], ["Si", 0.4989, 0.5003, 0.5872], ["Si", 0.668, 0.8317, 0.5917], ["Si", 0.4968, 0.9968, 0.5913], ["Si", 0.6624, 0.333, 0.5904], ["Si", 0.8282, 0.6612, 0.5902], ["Si", 0.8275, 0.1654, 0.5905], ["C", 0.1657, 0.6666, 0.5776], ["C", 0.3305, 0.9978, 0.5767], ["C", 0.1672, 0.1677, 0.5765], ["C", 0.3305, 0.5006, 0.5763], ["C", 0.5026, 0.8338, 0.5769], ["C", 0.4992, 0.3338, 0.5751], ["C", 0.6658, 0.6669, 0.5759], ["C", 0.8328, 0.0004, 0.5772], ["C", 0.6619, 0.1657, 0.5766], ["C", 0.8323, 0.4976, 0.5765], ["C", 0.9957, 0.8355, 0.5778], ["C", 0.9989, 0.3322, 0.5769], ["Si", 0.1665, 0.6667, 0.5366], ["Si", 0.333, 0.9993, 0.5362], ["Si", 0.1662, 0.1663, 0.5358], ["Si", 0.333, 0.5002, 0.5357], ["Si", 0.5007, 0.8337, 0.5363], ["Si", 0.5003, 0.3337, 0.5352], ["Si", 0.6664, 0.6668, 0.5357], ["Si", 0.8331, 0.9997, 0.5363], ["Si", 0.6655, 0.1663, 0.5362], ["Si", 0.8333, 0.4993, 0.5361], ["Si", 0.9992, 0.8342, 0.5365], ["Si", 0.9997, 0.3333, 0.5362], ["C", 0.1667, 0.5, 0.5224], ["C", 0.3333, 0.8333, 0.5224], ["C", 0.1667, 1.0, 0.5224], ["C", 0.3333, 0.3333, 0.5224], ["C", 0.5, 0.6667, 0.5224], ["C", 0.5, 0.1667, 0.5224], ["C", 0.6667, 0.5, 0.5224], ["C", 0.8333, 0.8333, 0.5224], ["C", 0.6667, 1.0, 0.5224], ["C", 0.8333, 0.3333, 0.5224], ["C", 0.0, 0.6667, 0.5224], ["C", 0.0, 0.1667, 0.5224], ["Si", 0.1667, 0.5, 0.4816], ["Si", 0.3333, 0.8333, 0.4816], ["Si", 0.1667, 1.0, 0.4816], ["Si", 0.3333, 0.3333, 0.4816], ["Si", 0.5, 0.6667, 0.4816], ["Si", 0.5, 0.1667, 0.4816], ["Si", 0.6667, 0.5, 0.4816], ["Si", 0.8333, 0.8333, 0.4816], ["Si", 0.6667, 1.0, 0.4816], ["Si", 0.8333, 0.3333, 0.4816], ["Si", 0.0, 0.6667, 0.4816], ["Si", 0.0, 0.1667, 0.4816], ["C", 0.1667, 0.6667, 0.468], ["C", 0.3333, 0.0, 0.468], ["C", 0.1667, 0.1667, 0.468], ["C", 0.3333, 0.5, 0.468], ["C", 0.5, 0.8333, 0.468], ["C", 0.5, 0.3333, 0.468], ["C", 0.6667, 0.6667, 0.468], ["C", 0.8333, 0.0, 0.468], ["C", 0.6667, 0.1667, 0.468], ["C", 0.8333, 0.5, 0.468], ["C", 0.0, 0.8333, 0.468], ["C", 0.0, 0.3333, 0.468], ["Si", 0.1667, 0.6667, 0.4274], ["Si", 0.3333, 0.0, 0.4274], ["Si", 0.1667, 0.1667, 0.4274], ["Si", 0.3333, 0.5, 0.4274], ["Si", 0.5, 0.8333, 0.4274], ["Si", 0.5, 0.3333, 0.4274], ["Si", 0.6667, 0.6667, 0.4274], ["Si", 0.8333, 0.0, 0.4274], ["Si", 0.6667, 0.1667, 0.4274], ["Si", 0.8333, 0.5, 0.4274], ["Si", 0.0, 0.8333, 0.4274], ["Si", 0.0, 0.3333, 0.4274], ["C", 1.0, 0.5, 0.414], ["C", 0.1667, 0.8333, 0.414], ["C", 0.0, 0.0, 0.414], ["C", 0.1667, 0.3333, 0.414], ["C", 0.3333, 0.6667, 0.414], ["C", 0.3333, 0.1667, 0.414], ["C", 0.5, 0.5, 0.414], ["C", 0.6667, 0.8333, 0.414], ["C", 0.5, 1.0, 0.414], ["C", 0.6667, 0.3333, 0.414], ["C", 0.8333, 0.6667, 0.414], ["C", 0.8333, 0.1667, 0.414], ["Si", 1.0, 0.5, 0.3732], ["Si", 0.1667, 0.8333, 0.3732], ["Si", 0.0, 0.0, 0.3732], ["Si", 0.1667, 0.3333, 0.3732], ["Si", 0.3333, 0.6667, 0.3732], ["Si", 0.3333, 0.1667, 0.3732], ["Si", 0.5, 0.5, 0.3732], ["Si", 0.6667, 0.8333, 0.3732], ["Si", 0.5, 1.0, 0.3732], ["Si", 0.6667, 0.3333, 0.3732], ["Si", 0.8333, 0.6667, 0.3732], ["Si", 0.8333, 0.1667, 0.3732], ["C", 0.1667, 0.6667, 0.3596], ["C", 0.3333, 0.0, 0.3596], ["C", 0.1667, 0.1667, 0.3596], ["C", 0.3333, 0.5, 0.3596], ["C", 0.5, 0.8333, 0.3596], ["C", 0.5, 0.3333, 0.3596], ["C", 0.6667, 0.6667, 0.3596], ["C", 0.8333, 0.0, 0.3596], ["C", 0.6667, 0.1667, 0.3596], ["C", 0.8333, 0.5, 0.3596], ["C", 0.0, 0.8333, 0.3596], ["C", 0.0, 0.3333, 0.3596], ["H", 0.1667, 0.6667, 0.3366], ["H", 0.3333, 0.0, 0.3366], ["H", 0.1667, 0.1667, 0.3366], ["H", 0.3333, 0.5, 0.3366], ["H", 0.5, 0.8333, 0.3366], ["H", 0.5, 0.3333, 0.3366], ["H", 0.6667, 0.6667, 0.3366], ["H", 0.8333, 0.0, 0.3366], ["H", 0.6667, 0.1667, 0.3366], ["H", 0.8333, 0.5, 0.3366], ["H", 0.0, 0.8333, 0.3366], ["H", 0.0, 0.3333, 0.3366], ["Si", 0.0016, 0.4993, 0.9993], ["Si", 0.169, 0.826, 0.9998], ["Si", 0.9996, 0.0006, 0.9987], ["Si", 0.1647, 0.3302, 0.9985], ["Si", 0.3368, 0.6649, 0.0004], ["Si", 0.3279, 0.1621, 0.9981], ["Si", 0.5009, 0.5015, 0.0032], ["Si", 0.667, 0.836, 0.0028], ["Si", 0.4995, 0.999, 0.9984], ["Si", 0.663, 0.3313, 0.9988], ["Si", 0.831, 0.6657, 0.0005], ["Si", 0.8291, 0.1678, 0.0001], ["C", 0.1675, 0.6628, 0.0137], ["C", 0.3311, 0.9973, 0.0122], ["C", 0.1648, 0.1646, 0.013], ["C", 0.3316, 0.4965, 0.0138], ["C", 0.5002, 0.8341, 0.0142], ["C", 0.4961, 0.3302, 0.0129], ["C", 0.6685, 0.6683, 0.0152], ["C", 0.8347, 0.0018, 0.0135], ["C", 0.6627, 0.1663, 0.0134], ["C", 0.8333, 0.4995, 0.0123], ["C", 0.0013, 0.8318, 0.0117], ["C", 0.9997, 0.3336, 0.0128], ["Si", 0.1667, 0.6659, 0.0544], ["Si", 0.3329, 0.9997, 0.0536], ["Si", 0.1664, 0.1664, 0.0537], ["Si", 0.3324, 0.4989, 0.0544], ["Si", 0.5, 0.8339, 0.0545], ["Si", 0.4987, 0.3318, 0.054], ["Si", 0.6672, 0.667, 0.0553], ["Si", 0.834, 0.0009, 0.0543], ["Si", 0.6656, 0.1665, 0.0539], ["Si", 0.8335, 0.4997, 0.0538], ["Si", 0.0006, 0.8334, 0.0538], ["Si", 0.0002, 0.3337, 0.0539], ["C", 0.1667, 0.5, 0.0676], ["C", 0.3333, 0.8333, 0.0676], ["C", 0.1667, 1.0, 0.0676], ["C", 0.3333, 0.3333, 0.0676], ["C", 0.5, 0.6667, 0.0676], ["C", 0.5, 0.1667, 0.0676], ["C", 0.6667, 0.5, 0.0676], ["C", 0.8333, 0.8333, 0.0676], ["C", 0.6667, 1.0, 0.0676], ["C", 0.8333, 0.3333, 0.0676], ["C", 0.0, 0.6667, 0.0676], ["C", 0.0, 0.1667, 0.0676], ["Si", 0.1667, 0.5, 0.1084], ["Si", 0.3333, 0.8333, 0.1084], ["Si", 0.1667, 1.0, 0.1084], ["Si", 0.3333, 0.3333, 0.1084], ["Si", 0.5, 0.6667, 0.1084], ["Si", 0.5, 0.1667, 0.1084], ["Si", 0.6667, 0.5, 0.1084], ["Si", 0.8333, 0.8333, 0.1084], ["Si", 0.6667, 1.0, 0.1084], ["Si", 0.8333, 0.3333, 0.1084], ["Si", 0.0, 0.6667, 0.1084], ["Si", 0.0, 0.1667, 0.1084], ["C", 0.1667, 0.6667, 0.122], ["C", 0.3333, 0.0, 0.122], ["C", 0.1667, 0.1667, 0.122], ["C", 0.3333, 0.5, 0.122], ["C", 0.5, 0.8333, 0.122], ["C", 0.5, 0.3333, 0.122], ["C", 0.6667, 0.6667, 0.122], ["C", 0.8333, 0.0, 0.122], ["C", 0.6667, 0.1667, 0.122], ["C", 0.8333, 0.5, 0.122], ["C", 0.0, 0.8333, 0.122], ["C", 0.0, 0.3333, 0.122], ["Si", 0.1667, 0.6667, 0.1626], ["Si", 0.3333, 0.0, 0.1626], ["Si", 0.1667, 0.1667, 0.1626], ["Si", 0.3333, 0.5, 0.1626], ["Si", 0.5, 0.8333, 0.1626], ["Si", 0.5, 0.3333, 0.1626], ["Si", 0.6667, 0.6667, 0.1626], ["Si", 0.8333, 0.0, 0.1626], ["Si", 0.6667, 0.1667, 0.1626], ["Si", 0.8333, 0.5, 0.1626], ["Si", 0.0, 0.8333, 0.1626], ["Si", 0.0, 0.3333, 0.1626], ["C", 1.0, 0.5, 0.1761], ["C", 0.1667, 0.8333, 0.1761], ["C", 0.0, 0.0, 0.1761], ["C", 0.1667, 0.3333, 0.1761], ["C", 0.3333, 0.6667, 0.1761], ["C", 0.3333, 0.1667, 0.1761], ["C", 0.5, 0.5, 0.1761], ["C", 0.6667, 0.8333, 0.1761], ["C", 0.5, 1.0, 0.1761], ["C", 0.6667, 0.3333, 0.1761], ["C", 0.8333, 0.6667, 0.1761], ["C", 0.8333, 0.1667, 0.1761], ["Si", 1.0, 0.5, 0.2168], ["Si", 0.1667, 0.8333, 0.2168], ["Si", 0.0, 0.0, 0.2168], ["Si", 0.1667, 0.3333, 0.2168], ["Si", 0.3333, 0.6667, 0.2168], ["Si", 0.3333, 0.1667, 0.2168], ["Si", 0.5, 0.5, 0.2168], ["Si", 0.6667, 0.8333, 0.2168], ["Si", 0.5, 1.0, 0.2168], ["Si", 0.6667, 0.3333, 0.2168], ["Si", 0.8333, 0.6667, 0.2168], ["Si", 0.8333, 0.1667, 0.2168], ["C", 0.1667, 0.6667, 0.2304], ["C", 0.3333, 0.0, 0.2304], ["C", 0.1667, 0.1667, 0.2304], ["C", 0.3333, 0.5, 0.2304], ["C", 0.5, 0.8333, 0.2304], ["C", 0.5, 0.3333, 0.2304], ["C", 0.6667, 0.6667, 0.2304], ["C", 0.8333, 0.0, 0.2304], ["C", 0.6667, 0.1667, 0.2304], ["C", 0.8333, 0.5, 0.2304], ["C", 0.0, 0.8333, 0.2304], ["C", 0.0, 0.3333, 0.2304], ["H", 0.1667, 0.6667, 0.2535], ["H", 0.3333, 0.0, 0.2535], ["H", 0.1667, 0.1667, 0.2535], ["H", 0.3333, 0.5, 0.2535], ["H", 0.5, 0.8333, 0.2535], ["H", 0.5, 0.3333, 0.2535], ["H", 0.6667, 0.6667, 0.2535], ["H", 0.8333, 0.0, 0.2535], ["H", 0.6667, 0.1667, 0.2535], ["H", 0.8333, 0.5, 0.2535], ["H", 0.0, 0.8333, 0.2535], ["H", 0.0, 0.3333, 0.2535], ["La", 0.5475, 0.0969, 0.7253], ["O", 0.3828, 0.6757, 0.8168], ["O", 0.6483, 0.335, 0.6252], ["O", 0.1463, 0.8323, 0.6259], ["Si", 0.6643, 0.6772, 0.9533], ["O", 0.1701, 0.2776, 0.9009], ["O", 0.3483, 0.6675, 0.6256], ["La", 0.0914, 0.1048, 0.8603], ["O", 0.4576, 0.7445, 0.877], ["O", 0.9941, 0.4877, 0.6264], ["O", 0.2212, 0.6461, 0.918], ["O", 0.2212, 0.965, 0.8793], ["Si", 0.2618, 0.3378, 0.8155], ["O", 0.9118, 0.3937, 0.7783], ["La", 0.1205, 0.58, 0.8004], ["O", 0.2991, 0.9759, 0.745], ["La", 0.1304, 0.7381, 0.7208], ["O", 0.289, 0.7798, 0.6815], ["O", 0.6767, 0.3473, 0.8128], ["O", 0.3353, 0.3623, 0.8479], ["La", 0.3663, 0.3529, 0.9326], ["O", 0.9517, 0.9431, 0.8983], ["O", 0.6672, 0.821, 0.9666], ["La", 0.7131, 0.7911, 0.8725], ["O", 0.1637, 0.3233, 0.9636], ["O", 0.5134, 0.8463, 0.7266], ["La", 0.2437, 0.5199, 0.8728], ["O", 0.0038, 0.6807, 0.9207], ["O", 0.819, 0.1652, 0.6248], ["La", 0.4301, 0.8565, 0.7746], ["O", 0.4941, 0.9875, 0.9639], ["La", 0.1901, 0.1237, 0.7197], ["O", 0.7452, 0.857, 0.6896], ["La", 0.392, 0.5533, 0.7311], ["O", 0.3474, 0.18, 0.6238], ["O", 0.4633, 0.2909, 0.7075], ["La", 0.5423, 0.846, 0.6646], ["O", 0.1816, 0.3329, 0.732], ["La", 0.4811, 0.8274, 0.9305], ["O", 0.1264, 0.6182, 0.8516], ["Si", 0.6288, 0.43, 0.7122], ["O", 0.6059, 0.624, 0.8289], ["Si", 0.0884, 0.1918, 0.6492], ["O", 0.7182, 0.3641, 0.7298], ["La", 0.7774, 0.197, 0.8114], ["O", 0.4044, 0.554, 0.6802], ["O", 0.6982, 0.0013, 0.9011], ["Si", 0.4949, 0.6244, 0.8054], ["O", 0.3421, 0.6638, 0.966], ["O", 0.5685, 0.9889, 0.812], ["La", 0.4674, 0.4003, 0.6532], ["O", 0.6242, 0.6741, 0.9202], ["O", 0.5679, 0.7155, 0.776], ["La", 0.8803, 0.8026, 0.6601], ["O", 0.8237, 0.1716, 0.9657], ["O", 0.7479, 0.1027, 0.7513], ["O", 0.388, 0.453, 0.7932], ["O", 0.6587, 0.3406, 0.9643], ["La", 0.0955, 0.9286, 0.7896], ["La", 0.7956, 0.3061, 0.6578], ["La", 0.1347, 0.9539, 0.9289], ["O", 0.9953, 0.9892, 0.7498], ["O", 0.5899, 0.0938, 0.68], ["O", 0.8584, 0.1229, 0.856], ["O", 0.8499, 0.2869, 0.8996], ["O", 0.6277, 0.5503, 0.734], ["O", 0.4838, 0.9823, 0.626], ["La", 0.9619, 0.3255, 0.7342], ["O", 0.5246, 0.5307, 0.9674], ["La", 0.7556, 0.5034, 0.7749], ["La", 0.0111, 0.7359, 0.8674], ["O", 0.964, 0.881, 0.8357], ["O", 0.1744, 0.3291, 0.6256], ["La", 0.3057, 0.9898, 0.6571], ["O", 0.6262, 0.1528, 0.8626], ["O", 0.1697, 0.7996, 0.9634], ["O", 0.0914, 0.8959, 0.6913], ["O", 0.0126, 0.5021, 0.6996], ["La", 0.9492, 0.1558, 0.9305], ["La", 0.4043, 0.9066, 0.8495], ["O", 0.9975, 0.9992, 0.9634], ["O", 0.6795, 0.8249, 0.6265], ["La", 0.7485, 0.8826, 0.7379], ["Si", 0.1124, 0.6516, 0.9416], ["O", 0.5333, 0.3429, 0.9037], ["O", 0.203, 0.17, 0.8082], ["O", 0.0123, 0.0398, 0.6281], ["O", 0.1293, 0.3697, 0.821], ["O", 0.8131, 0.6467, 0.6245], ["O", 0.2351, 0.6296, 0.7548], ["O", 0.2142, 0.189, 0.6689], ["O", 0.9837, 0.6883, 0.772], ["La", 0.765, 0.4336, 0.9227], ["La", 0.5744, 0.3851, 0.8542], ["O", 0.7653, 0.5886, 0.875], ["O", 0.6931, 0.4932, 0.6807], ["O", 0.8056, 0.6676, 0.9641], ["O", 0.0103, 0.5136, 0.9628], ["Si", 0.7535, 0.1421, 0.8799], ["La", 0.18, 0.5385, 0.6614], ["O", 0.9998, 0.239, 0.6706], ["O", 0.3152, 0.1547, 0.9626], ["O", 0.2511, 0.8499, 0.809]]}, "structure_after_r2scan": {"lattice_angstrom": [[9.228, 5.328, 0.0], [-9.228, 5.328, 0.0], [0.0, 0.0, 46.447]], "sites_fractional": [["Si", 0.0013, 0.4987, 0.5916], ["Si", 0.1619, 0.8322, 0.5914], ["Si", 0.0014, 0.0073, 0.5914], ["Si", 0.1668, 0.331, 0.5895], ["Si", 0.3394, 0.672, 0.5908], ["Si", 0.3356, 0.1664, 0.5896], ["Si", 0.5009, 0.5018, 0.5806], ["Si", 0.6697, 0.8338, 0.5911], ["Si", 0.4984, 0.9962, 0.5909], ["Si", 0.667, 0.333, 0.5907], ["Si", 0.8293, 0.6598, 0.5903], ["Si", 0.8292, 0.1655, 0.5906], ["C", 0.168, 0.6674, 0.5778], ["C", 0.3315, 0.9979, 0.5769], ["C", 0.1683, 0.1668, 0.5765], ["C", 0.3316, 0.4999, 0.5764], ["C", 0.504, 0.8339, 0.5764], ["C", 0.5013, 0.3343, 0.5758], ["C", 0.6677, 0.6677, 0.5755], ["C", 0.8345, 0.0011, 0.5771], ["C", 0.6634, 0.1658, 0.5767], ["C", 0.8349, 0.4978, 0.5766], ["C", 0.9958, 0.8347, 0.5781], ["C", 0.001, 0.3324, 0.5771], ["Si", 0.167, 0.6674, 0.5367], ["Si", 0.3325, 0.9989, 0.5363], ["Si", 0.1657, 0.1655, 0.5359], ["Si", 0.332, 0.5, 0.5349], ["Si", 0.5009, 0.8342, 0.5362], ["Si", 0.5006, 0.3328, 0.5347], ["Si", 0.6676, 0.6678, 0.5347], ["Si", 0.8334, 0.0003, 0.5364], ["Si", 0.6663, 0.1664, 0.5363], ["Si", 0.8343, 0.4992, 0.5363], ["Si", 0.9993, 0.8339, 0.5367], ["Si", 0.9996, 0.3328, 0.5364], ["C", 0.1667, 0.5, 0.5224], ["C", 0.3333, 0.8333, 0.5224], ["C", 0.1667, 1.0, 0.5224], ["C", 0.3333, 0.3333, 0.5224], ["C", 0.5, 0.6667, 0.5224], ["C", 0.5, 0.1667, 0.5224], ["C", 0.6667, 0.5, 0.5224], ["C", 0.8333, 0.8333, 0.5224], ["C", 0.6667, 1.0, 0.5224], ["C", 0.8333, 0.3333, 0.5224], ["C", 0.0, 0.6667, 0.5224], ["C", 0.0, 0.1667, 0.5224], ["Si", 0.1667, 0.5, 0.4816], ["Si", 0.3333, 0.8333, 0.4816], ["Si", 0.1667, 1.0, 0.4816], ["Si", 0.3333, 0.3333, 0.4816], ["Si", 0.5, 0.6667, 0.4816], ["Si", 0.5, 0.1667, 0.4816], ["Si", 0.6667, 0.5, 0.4816], ["Si", 0.8333, 0.8333, 0.4816], ["Si", 0.6667, 1.0, 0.4816], ["Si", 0.8333, 0.3333, 0.4816], ["Si", 0.0, 0.6667, 0.4816], ["Si", 0.0, 0.1667, 0.4816], ["C", 0.1667, 0.6667, 0.468], ["C", 0.3333, 0.0, 0.468], ["C", 0.1667, 0.1667, 0.468], ["C", 0.3333, 0.5, 0.468], ["C", 0.5, 0.8333, 0.468], ["C", 0.5, 0.3333, 0.468], ["C", 0.6667, 0.6667, 0.468], ["C", 0.8333, 0.0, 0.468], ["C", 0.6667, 0.1667, 0.468], ["C", 0.8333, 0.5, 0.468], ["C", 0.0, 0.8333, 0.468], ["C", 0.0, 0.3333, 0.468], ["Si", 0.1667, 0.6667, 0.4274], ["Si", 0.3333, 0.0, 0.4274], ["Si", 0.1667, 0.1667, 0.4274], ["Si", 0.3333, 0.5, 0.4274], ["Si", 0.5, 0.8333, 0.4274], ["Si", 0.5, 0.3333, 0.4274], ["Si", 0.6667, 0.6667, 0.4274], ["Si", 0.8333, 0.0, 0.4274], ["Si", 0.6667, 0.1667, 0.4274], ["Si", 0.8333, 0.5, 0.4274], ["Si", 0.0, 0.8333, 0.4274], ["Si", 0.0, 0.3333, 0.4274], ["C", 1.0, 0.5, 0.414], ["C", 0.1667, 0.8333, 0.414], ["C", 0.0, 0.0, 0.414], ["C", 0.1667, 0.3333, 0.414], ["C", 0.3333, 0.6667, 0.414], ["C", 0.3333, 0.1667, 0.414], ["C", 0.5, 0.5, 0.414], ["C", 0.6667, 0.8333, 0.414], ["C", 0.5, 1.0, 0.414], ["C", 0.6667, 0.3333, 0.414], ["C", 0.8333, 0.6667, 0.414], ["C", 0.8333, 0.1667, 0.414], ["Si", 1.0, 0.5, 0.3732], ["Si", 0.1667, 0.8333, 0.3732], ["Si", 0.0, 0.0, 0.3732], ["Si", 0.1667, 0.3333, 0.3732], ["Si", 0.3333, 0.6667, 0.3732], ["Si", 0.3333, 0.1667, 0.3732], ["Si", 0.5, 0.5, 0.3732], ["Si", 0.6667, 0.8333, 0.3732], ["Si", 0.5, 1.0, 0.3732], ["Si", 0.6667, 0.3333, 0.3732], ["Si", 0.8333, 0.6667, 0.3732], ["Si", 0.8333, 0.1667, 0.3732], ["C", 0.1667, 0.6667, 0.3596], ["C", 0.3333, 0.0, 0.3596], ["C", 0.1667, 0.1667, 0.3596], ["C", 0.3333, 0.5, 0.3596], ["C", 0.5, 0.8333, 0.3596], ["C", 0.5, 0.3333, 0.3596], ["C", 0.6667, 0.6667, 0.3596], ["C", 0.8333, 0.0, 0.3596], ["C", 0.6667, 0.1667, 0.3596], ["C", 0.8333, 0.5, 0.3596], ["C", 0.0, 0.8333, 0.3596], ["C", 0.0, 0.3333, 0.3596], ["H", 0.1667, 0.6667, 0.3366], ["H", 0.3333, 0.0, 0.3366], ["H", 0.1667, 0.1667, 0.3366], ["H", 0.3333, 0.5, 0.3366], ["H", 0.5, 0.8333, 0.3366], ["H", 0.5, 0.3333, 0.3366], ["H", 0.6667, 0.6667, 0.3366], ["H", 0.8333, 0.0, 0.3366], ["H", 0.6667, 0.1667, 0.3366], ["H", 0.8333, 0.5, 0.3366], ["H", 0.0, 0.8333, 0.3366], ["H", 0.0, 0.3333, 0.3366], ["Si", 0.0038, 0.4995, 0.9997], ["Si", 0.17, 0.8284, 0.0014], ["Si", 0.9997, 0.0014, 0.9992], ["Si", 0.1687, 0.3315, 0.9986], ["Si", 0.33, 0.6661, 0.0009], ["Si", 0.3276, 0.1597, 0.9991], ["Si", 0.5009, 0.5037, 0.0026], ["Si", 0.6671, 0.8358, 0.0029], ["Si", 0.5003, 0.0001, 0.9983], ["Si", 0.6631, 0.3333, 0.9981], ["Si", 0.8329, 0.6668, 0.0006], ["Si", 0.8314, 0.1693, 0.9994], ["C", 0.165, 0.6634, 0.0152], ["C", 0.3335, 0.998, 0.0133], ["C", 0.1657, 0.165, 0.0135], ["C", 0.3328, 0.5004, 0.0135], ["C", 0.4989, 0.833, 0.0136], ["C", 0.4961, 0.3319, 0.0125], ["C", 0.6691, 0.6685, 0.0151], ["C", 0.8338, 0.0021, 0.0135], ["C", 0.6644, 0.168, 0.0128], ["C", 0.8342, 0.4998, 0.012], ["C", 0.0014, 0.8329, 0.0123], ["C", 0.0018, 0.3336, 0.0129], ["Si", 0.1661, 0.6657, 0.0549], ["Si", 0.3337, 0.9999, 0.0539], ["Si", 0.1663, 0.1663, 0.0538], ["Si", 0.3325, 0.4996, 0.0542], ["Si", 0.4996, 0.8336, 0.0542], ["Si", 0.4987, 0.3322, 0.0538], ["Si", 0.6673, 0.667, 0.0552], ["Si", 0.8339, 0.0011, 0.0542], ["Si", 0.6659, 0.1669, 0.0535], ["Si", 0.8337, 0.4996, 0.0536], ["Si", 0.0003, 0.8334, 0.0539], ["Si", 0.0005, 0.3334, 0.0537], ["C", 0.1667, 0.5, 0.0676], ["C", 0.3333, 0.8333, 0.0676], ["C", 0.1667, 1.0, 0.0676], ["C", 0.3333, 0.3333, 0.0676], ["C", 0.5, 0.6667, 0.0676], ["C", 0.5, 0.1667, 0.0676], ["C", 0.6667, 0.5, 0.0676], ["C", 0.8333, 0.8333, 0.0676], ["C", 0.6667, 1.0, 0.0676], ["C", 0.8333, 0.3333, 0.0676], ["C", 0.0, 0.6667, 0.0676], ["C", 0.0, 0.1667, 0.0676], ["Si", 0.1667, 0.5, 0.1084], ["Si", 0.3333, 0.8333, 0.1084], ["Si", 0.1667, 1.0, 0.1084], ["Si", 0.3333, 0.3333, 0.1084], ["Si", 0.5, 0.6667, 0.1084], ["Si", 0.5, 0.1667, 0.1084], ["Si", 0.6667, 0.5, 0.1084], ["Si", 0.8333, 0.8333, 0.1084], ["Si", 0.6667, 1.0, 0.1084], ["Si", 0.8333, 0.3333, 0.1084], ["Si", 0.0, 0.6667, 0.1084], ["Si", 0.0, 0.1667, 0.1084], ["C", 0.1667, 0.6667, 0.122], ["C", 0.3333, 0.0, 0.122], ["C", 0.1667, 0.1667, 0.122], ["C", 0.3333, 0.5, 0.122], ["C", 0.5, 0.8333, 0.122], ["C", 0.5, 0.3333, 0.122], ["C", 0.6667, 0.6667, 0.122], ["C", 0.8333, 0.0, 0.122], ["C", 0.6667, 0.1667, 0.122], ["C", 0.8333, 0.5, 0.122], ["C", 0.0, 0.8333, 0.122], ["C", 0.0, 0.3333, 0.122], ["Si", 0.1667, 0.6667, 0.1626], ["Si", 0.3333, 0.0, 0.1626], ["Si", 0.1667, 0.1667, 0.1626], ["Si", 0.3333, 0.5, 0.1626], ["Si", 0.5, 0.8333, 0.1626], ["Si", 0.5, 0.3333, 0.1626], ["Si", 0.6667, 0.6667, 0.1626], ["Si", 0.8333, 0.0, 0.1626], ["Si", 0.6667, 0.1667, 0.1626], ["Si", 0.8333, 0.5, 0.1626], ["Si", 0.0, 0.8333, 0.1626], ["Si", 0.0, 0.3333, 0.1626], ["C", 1.0, 0.5, 0.1761], ["C", 0.1667, 0.8333, 0.1761], ["C", 0.0, 0.0, 0.1761], ["C", 0.1667, 0.3333, 0.1761], ["C", 0.3333, 0.6667, 0.1761], ["C", 0.3333, 0.1667, 0.1761], ["C", 0.5, 0.5, 0.1761], ["C", 0.6667, 0.8333, 0.1761], ["C", 0.5, 1.0, 0.1761], ["C", 0.6667, 0.3333, 0.1761], ["C", 0.8333, 0.6667, 0.1761], ["C", 0.8333, 0.1667, 0.1761], ["Si", 1.0, 0.5, 0.2168], ["Si", 0.1667, 0.8333, 0.2168], ["Si", 0.0, 0.0, 0.2168], ["Si", 0.1667, 0.3333, 0.2168], ["Si", 0.3333, 0.6667, 0.2168], ["Si", 0.3333, 0.1667, 0.2168], ["Si", 0.5, 0.5, 0.2168], ["Si", 0.6667, 0.8333, 0.2168], ["Si", 0.5, 1.0, 0.2168], ["Si", 0.6667, 0.3333, 0.2168], ["Si", 0.8333, 0.6667, 0.2168], ["Si", 0.8333, 0.1667, 0.2168], ["C", 0.1667, 0.6667, 0.2304], ["C", 0.3333, 0.0, 0.2304], ["C", 0.1667, 0.1667, 0.2304], ["C", 0.3333, 0.5, 0.2304], ["C", 0.5, 0.8333, 0.2304], ["C", 0.5, 0.3333, 0.2304], ["C", 0.6667, 0.6667, 0.2304], ["C", 0.8333, 0.0, 0.2304], ["C", 0.6667, 0.1667, 0.2304], ["C", 0.8333, 0.5, 0.2304], ["C", 0.0, 0.8333, 0.2304], ["C", 0.0, 0.3333, 0.2304], ["H", 0.1667, 0.6667, 0.2535], ["H", 0.3333, 0.0, 0.2535], ["H", 0.1667, 0.1667, 0.2535], ["H", 0.3333, 0.5, 0.2535], ["H", 0.5, 0.8333, 0.2535], ["H", 0.5, 0.3333, 0.2535], ["H", 0.6667, 0.6667, 0.2535], ["H", 0.8333, 0.0, 0.2535], ["H", 0.6667, 0.1667, 0.2535], ["H", 0.8333, 0.5, 0.2535], ["H", 0.0, 0.8333, 0.2535], ["H", 0.0, 0.3333, 0.2535], ["La", 0.5733, 0.0942, 0.7247], ["O", 0.4132, 0.6839, 0.8167], ["O", 0.6529, 0.3339, 0.6255], ["O", 0.1461, 0.834, 0.6262], ["Si", 0.668, 0.6795, 0.9528], ["O", 0.2096, 0.2884, 0.9021], ["O", 0.3557, 0.6653, 0.6251], ["La", 0.135, 0.1153, 0.8622], ["O", 0.4893, 0.7721, 0.8765], ["O", 0.0012, 0.4895, 0.6266], ["O", 0.2558, 0.6598, 0.9167], ["O", 0.2488, 0.9767, 0.882], ["Si", 0.2998, 0.345, 0.816], ["O", 0.9364, 0.3916, 0.7775], ["La", 0.147, 0.5786, 0.8007], ["O", 0.3264, 0.9819, 0.7449], ["La", 0.1553, 0.742, 0.7213], ["O", 0.3069, 0.7802, 0.6811], ["O", 0.7358, 0.3825, 0.8163], ["O", 0.371, 0.3765, 0.8487], ["La", 0.4021, 0.3383, 0.933], ["O", 0.9748, 0.9607, 0.8998], ["O", 0.6663, 0.8201, 0.9667], ["La", 0.7552, 0.8145, 0.8734], ["O", 0.1801, 0.3284, 0.9639], ["O", 0.5349, 0.8458, 0.7264], ["La", 0.2839, 0.5355, 0.8736], ["O", 0.0423, 0.6837, 0.9226], ["O", 0.8218, 0.1647, 0.6249], ["La", 0.4548, 0.8589, 0.7749], ["O", 0.4972, 0.9887, 0.9636], ["La", 0.2141, 0.1244, 0.7204], ["O", 0.7653, 0.8561, 0.6886], ["La", 0.4198, 0.5591, 0.7307], ["O", 0.3536, 0.183, 0.6239], ["O", 0.4828, 0.3087, 0.7055], ["La", 0.558, 0.8464, 0.6641], ["O", 0.2135, 0.3379, 0.7317], ["La", 0.5079, 0.8464, 0.9291], ["O", 0.1402, 0.6, 0.8517], ["Si", 0.6526, 0.4372, 0.7117], ["O", 0.6406, 0.6446, 0.8305], ["Si", 0.097, 0.1925, 0.6495], ["O", 0.7337, 0.3616, 0.7286], ["La", 0.8144, 0.2136, 0.8143], ["O", 0.4239, 0.5576, 0.6791], ["O", 0.7236, 0.0171, 0.9029], ["Si", 0.5294, 0.6363, 0.8059], ["O", 0.3096, 0.6673, 0.9659], ["O", 0.599, 0.0149, 0.8097], ["La", 0.4821, 0.3989, 0.6551], ["O", 0.635, 0.6819, 0.9196], ["O", 0.6026, 0.7277, 0.7766], ["La", 0.8981, 0.7976, 0.6599], ["O", 0.8325, 0.1756, 0.9649], ["O", 0.7826, 0.1054, 0.745], ["O", 0.4297, 0.4628, 0.7943], ["O", 0.6564, 0.3478, 0.9636], ["La", 0.1225, 0.9339, 0.7914], ["La", 0.8066, 0.3093, 0.658], ["La", 0.1346, 0.943, 0.9312], ["O", 0.0235, 0.9958, 0.7512], ["O", 0.5952, 0.0963, 0.6786], ["O", 0.8867, 0.1261, 0.8577], ["O", 0.8835, 0.3019, 0.8999], ["O", 0.6585, 0.5598, 0.7337], ["O", 0.4856, 0.9772, 0.6254], ["La", 0.9925, 0.3267, 0.7331], ["O", 0.5231, 0.5365, 0.9667], ["La", 0.7882, 0.5055, 0.774], ["La", 0.0521, 0.74, 0.8689], ["O", 0.001, 0.8908, 0.8382], ["O", 0.1817, 0.3293, 0.6256], ["La", 0.3183, 0.9895, 0.6568], ["O", 0.6619, 0.1667, 0.8623], ["O", 0.1761, 0.8047, 0.9659], ["O", 0.1078, 0.8949, 0.6919], ["O", 0.0336, 0.5071, 0.7], ["La", 0.9829, 0.177, 0.9317], ["La", 0.4425, 0.9293, 0.849], ["O", 0.9983, 0.0004, 0.9641], ["O", 0.6828, 0.8229, 0.6255], ["La", 0.7769, 0.8847, 0.737], ["Si", 0.1602, 0.6584, 0.9455], ["O", 0.5769, 0.3579, 0.9033], ["O", 0.2507, 0.1778, 0.8096], ["O", 0.0165, 0.0408, 0.6285], ["O", 0.1616, 0.3691, 0.819], ["O", 0.8028, 0.6395, 0.6243], ["O", 0.2627, 0.6323, 0.7551], ["O", 0.2216, 0.1884, 0.6693], ["O", 0.0128, 0.6933, 0.7725], ["La", 0.8056, 0.4509, 0.9249], ["La", 0.6182, 0.4143, 0.8551], ["O", 0.8077, 0.6126, 0.8779], ["O", 0.718, 0.4998, 0.6801], ["O", 0.8089, 0.6699, 0.9639], ["O", 0.024, 0.5154, 0.9634], ["Si", 0.7854, 0.1551, 0.8809], ["La", 0.1925, 0.5382, 0.6611], ["O", 0.0104, 0.2439, 0.6706], ["O", 0.315, 0.1419, 0.9638], ["O", 0.2764, 0.8527, 0.8106]]}, "definitions": "The barrier for holes is the channel's valence edge less the insulator's, and that for electrons is the insulator's conduction edge less the channel's. By our own rule, the glass's valence edge passes over one filled level for every 20 anions, which in oxides usually puts it 0.2 to 0.7 eV under the highest, and with nitrogen can put it further. Its conduction edge passes over up to as many empty levels that are spread over fewer than ten atoms.", "run_times": ["r²SCAN and HSE06 on the channel's crystal (8 atoms): 8 s on 16 vCPUs (Intel Xeon).", "melt, quench and vibrations of the glass with PET-MAD, 6 runs (91 atoms): 763 to 1,144 s each on 4 vCPUs (Intel Xeon).", "r²SCAN relaxation of the glass in the DFT code, 6 runs (91 atoms): 180 to 575 s each on 16 vCPUs (AMD EPYC, Intel Xeon).", "levels of the glass in the DFT code, once with HSE06 and twice with dielectric-dependent PBE0, 6 runs (91 atoms): 192 to 446 s each on 16 vCPUs (AMD EPYC, Intel Xeon).", "melt and quench of the insulator on the channel with PET-MAD, 10 runs (271 atoms): 751 to 9,684 s each on 16 vCPUs (AMD EPYC, Intel Xeon).", "r²SCAN relaxation of the stack in the DFT code, 10 runs (367 atoms): 260 to 487 s each on 16 vCPUs (AMD EPYC)."]}